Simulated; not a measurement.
{"formula": "Cs6CaS4", "space_group": "P6_3mc", "property": "phonon spectrum", "method": {"name": "harmonic phonons by finite displacements in r²SCAN+rVV10", "program": "The DFT code for the forces and phonopy 4.13 for the interpolation, with our own scripts for the force constants and sums", "known_error": "In our tests of r²SCAN on insulators without moments, the highest optical frequency at Γ, without any longitudinal shift, was typically 1.3% from the measured one (91 crystals) and the entropy at 298 K 1.2% (62), with nine in ten within about 6 and 4%, but one soft polar mode was 30% too low."}, "notes": ["The force constants are from frozen waves at 4 distinct wavevectors, on a superlattice that is at least 16 Å across.", "The LO–TO splitting is from Born charges and ε∞ found by perturbation theory with r²SCAN.", "The optical frequencies at Γ are without the shift of the longitudinal modes.", "The sums over the modes are given whether or not the crystal survives to each temperature, and leave out anharmonicity and thermal expansion.", "An instability between the calculated wavevectors could be missed, as could a weak one to a uniform strain.", "The Debye temperature is that of a Debye spectrum with the same mean frequency, and can lie far from the usual one, which rests on the sound waves.", "The dispersion's lines are in the reciprocal axes of the conventional cell, and run from Γ up to the wave that doubles the primitive cell. A point with * is interpolated, which is least sure for the lowest branches, and can make a real mode imaginary. At ζ = 0 the longitudinal modes have their shift for that direction.", "The remaining notes are on the crystal's structure and ground state.", "The gap in r²SCAN+rVV10 is typically 20 to 30% too narrow, by our tests."], "values": {"has_imaginary_modes": false, "highest_frequency_cm-1": 289, "optical_frequencies_at_gamma_cm-1": [34, 34, 37, 37, 39, 39, 41, 43, 48, 48, 49, 49, 50, 50, 52, 52, 55, 55, 56, 58, 59, 59, 60, 61, 62, 65, 66, 66, 68, 68, 73, 73, 75, 112, 112, 112, 116, 116, 116, 123, 123, 125, 125, 130, 136, 138, 138, 143, 143, 150, 150, 153, 165, 183, 183, 240, 242, 257, 257, 262, 262, 264, 264], "highest_longitudinal_frequency_at_gamma_cm-1": 289, "frequencies_at_zone_boundary_cm-1": {"M": [20, 21, 28, 29, 36, 36, 37, 37, 40, 42, 44, 44, 46, 49, 50, 50, 50, 50, 52, 56, 57, 58, 58, 59, 60, 61, 62, 64, 64, 65, 66, 67, 71, 71, 71, 74, 113, 114, 114, 115, 116, 124, 124, 124, 125, 126, 133, 136, 142, 144, 144, 147, 150, 156, 159, 173, 175, 183, 240, 240, 256, 260, 264, 264, 265, 285], "A": [20, 20, 20, 20, 38, 38, 38, 38, 39, 39, 44, 44, 44, 44, 46, 46, 51, 51, 55, 55, 55, 55, 57, 57, 59, 59, 61, 61, 61, 61, 69, 69, 71, 71, 71, 71, 115, 115, 115, 115, 121, 121, 123, 123, 123, 123, 133, 133, 139, 139, 139, 139, 169, 169, 171, 171, 171, 171, 241, 241, 258, 258, 258, 258, 280, 280], "L": [24, 24, 25, 25, 30, 30, 36, 36, 41, 41, 41, 41, 47, 47, 51, 51, 51, 51, 53, 53, 56, 56, 58, 58, 59, 59, 64, 64, 65, 65, 68, 68, 73, 73, 75, 75, 114, 114, 115, 115, 116, 116, 122, 122, 123, 123, 135, 135, 144, 144, 145, 145, 159, 159, 164, 164, 176, 176, 240, 240, 259, 259, 266, 266, 276, 276]}, "dispersion_cm-1": {"(ζ, 0, 0)": {"ζ = 0": [0, 0, 0, 34, 34, 37, 37, 39, 39, 41, 43, 48, 48, 49, 49, 50, 50, 52, 52, 55, 55, 56, 58, 59, 59, 60, 61, 62, 65, 66, 66, 68, 68, 73, 74, 75, 112, 112, 112, 116, 116, 123, 123, 125, 125, 130, 131, 136, 138, 138, 143, 147, 150, 153, 165, 174, 183, 183, 240, 242, 257, 257, 262, 264, 264, 286], "ζ = 1/4*": [12, 13, 25, 31, 34, 36, 36, 38, 38, 41, 44, 45, 47, 49, 49, 50, 51, 52, 52, 56, 57, 58, 58, 58, 59, 60, 61, 64, 65, 66, 66, 67, 68, 73, 73, 74, 112, 113, 114, 115, 115, 123, 124, 124, 125, 128, 132, 136, 139, 141, 145, 147, 148, 154, 162, 172, 179, 184, 240, 240, 256, 259, 263, 264, 265, 285], "ζ = 1/2": [20, 21, 28, 29, 36, 36, 37, 37, 40, 42, 44, 44, 46, 49, 50, 50, 50, 50, 52, 56, 57, 58, 58, 59, 60, 61, 62, 64, 64, 65, 66, 67, 71, 71, 71, 74, 113, 114, 114, 115, 116, 124, 124, 124, 125, 126, 133, 136, 142, 144, 144, 147, 150, 156, 159, 173, 175, 183, 240, 240, 256, 260, 264, 264, 265, 285]}, "(ζ, ζ, 0)": {"ζ = 0": [0, 0, 0, 34, 34, 37, 37, 39, 39, 41, 43, 48, 48, 49, 49, 50, 50, 52, 52, 55, 55, 56, 58, 59, 59, 60, 61, 62, 65, 66, 66, 68, 68, 73, 74, 75, 112, 112, 112, 116, 116, 123, 123, 125, 125, 130, 131, 136, 138, 138, 143, 147, 150, 153, 165, 174, 183, 183, 240, 242, 257, 257, 262, 264, 264, 286], "ζ = 1/3*": [25, 25, 28, 28, 31, 36, 37, 39, 39, 40, 43, 43, 50, 50, 50, 50, 50, 50, 52, 57, 57, 58, 58, 59, 60, 60, 63, 64, 64, 64, 67, 67, 70, 70, 73, 73, 113, 113, 114, 117, 117, 122, 124, 124, 124, 125, 135, 135, 139, 146, 146, 147, 152, 158, 158, 170, 179, 179, 239, 239, 259, 261, 261, 265, 265, 284], "ζ = 1/2": [20, 21, 28, 29, 36, 36, 37, 37, 40, 42, 44, 44, 46, 49, 50, 50, 50, 50, 52, 56, 57, 58, 58, 59, 60, 61, 62, 64, 64, 65, 66, 67, 71, 71, 71, 74, 113, 114, 114, 115, 116, 124, 124, 124, 125, 126, 133, 136, 142, 144, 144, 147, 150, 156, 159, 173, 175, 183, 240, 240, 256, 260, 264, 264, 265, 285]}, "(0, 0, ζ)": {"ζ = 0": [0, 0, 0, 34, 34, 37, 37, 39, 39, 41, 43, 48, 48, 49, 49, 50, 51, 52, 52, 55, 55, 56, 58, 59, 59, 60, 61, 63, 65, 66, 66, 68, 68, 73, 73, 75, 112, 112, 116, 116, 116, 123, 123, 125, 125, 130, 132, 136, 138, 138, 143, 143, 150, 150, 165, 175, 183, 183, 240, 242, 257, 257, 262, 262, 264, 289], "ζ = 1/4*": [14, 14, 24, 29, 29, 34, 34, 40, 40, 40, 44, 45, 45, 48, 48, 49, 49, 53, 53, 56, 57, 58, 58, 58, 58, 58, 60, 61, 64, 64, 65, 68, 68, 73, 73, 74, 113, 113, 116, 116, 117, 123, 123, 125, 125, 128, 131, 136, 139, 139, 140, 140, 159, 159, 165, 173, 180, 180, 241, 242, 257, 257, 261, 261, 270, 286], "ζ = 1/2": [20, 20, 20, 20, 38, 38, 38, 38, 39, 39, 44, 44, 44, 44, 46, 46, 51, 51, 55, 55, 55, 55, 57, 57, 59, 59, 61, 61, 61, 61, 69, 69, 71, 71, 71, 71, 115, 115, 115, 115, 121, 121, 123, 123, 123, 123, 133, 133, 139, 139, 139, 139, 169, 169, 171, 171, 171, 171, 241, 241, 258, 258, 258, 258, 280, 280]}}, "density_of_states": {"bin_width_cm-1": 20, "percent_of_modes": [1, 11, 25, 16, 0, 8, 11, 8, 5, 1, 0, 2, 3, 6, 1]}, "mean_frequency_cm-1": 105, "mean_frequency_by_element_cm-1": {"Cs": 56, "Ca": 195, "S": 157}, "debye_temperature_of_the_mean_frequency_K": 202, "widest_gap_cm-1": 55, "branch_groups": [{"branches": 36, "range_cm-1": [0, 76], "kinetic_energy_percent": {"Cs": 94}}, {"branches": 22, "range_cm-1": [112, 184], "kinetic_energy_percent": {"S": 80, "Ca": 11}}, {"branches": 2, "range_cm-1": [239, 242], "kinetic_energy_percent": {"S": 95}}, {"branches": 6, "range_cm-1": [256, 289], "kinetic_energy_percent": {"Ca": 52, "S": 47}}], "zero_point_energy_meV_per_atom": 19.6, "vibrational_free_energy_meV_per_atom": {"50 K": 17, "100 K": 8, "200 K": -25, "298 K": -69, "600 K": -249, "1000 K": -548}, "vibrational_entropy_J_per_K_mol_atoms": {"50 K": 11.3, "100 K": 23.3, "200 K": 38.5, "298 K": 48.0, "600 K": 65.2, "1000 K": 77.8}, "isochoric_heat_capacity_J_per_K_mol_atoms": {"50 K": 14.1, "100 K": 20.1, "200 K": 23.4, "298 K": 24.2, "600 K": 24.8, "1000 K": 24.9}, "isochoric_specific_heat_at_298_K_J_per_g_K": 0.276, "mean_on_site_force_constant_N_per_m": {"Cs": 29, "Ca": 104, "S": 53}, "rms_displacement_along_one_axis_at_298_K_Å": {"Cs": 0.176, "Ca": 0.134, "S": 0.156}, "rms_displacement_along_one_axis_at_0_K_Å": {"Cs": 0.052, "Ca": 0.054, "S": 0.065}, "rms_displacement_by_axis_at_298_K_Å": {"Cs": {"c": 0.188, "perpendicular to c": 0.17}, "Ca": {"c": 0.143, "perpendicular to c": 0.129}, "S": {"c": 0.165, "perpendicular to c": 0.152}}}, "structure": {"cell": {"a": 10.946, "c": 8.298}, "sites": [["Cs", "6c", 0.1455, 0.8545, 0], ["Cs", "6c", 0.4698, 0.5302, 0.3106], ["Ca", "2b", "1/3", "2/3", 0.7], ["S", "2b", "1/3", "2/3", 0.0263], ["S", "6c", 0.1961, 0.8039, 0.6002]], "relaxed_in": "r²SCAN+rVV10", "starting_structure": "a calculated one from the Alexandria database"}, "ground_state": {"method": "r²SCAN+rVV10", "program": "dft", "energy_above_hull_meV_per_atom": 3, "magnetic_order": "none"}, "notes_on_the_results": {"notes": ["The zone's boundary is listed only where a wave doubles the cell. The softest mode there has 83% of its kinetic energy on Cs and 12% on S, and moves the atoms mostly perpendicular to c."]}, "run_times": {"this_property": ["r²SCAN+rVV10 single point (22 atoms, 48 k-points): 59 s on 4 vCPUs (Intel Xeon).", "r²SCAN+rVV10 single point, 62 runs: from 38 s (22 atoms, 48 k-points) to 2.6 min (44 atoms, 24 k-points) on 16 vCPUs, summing to 84 min.", "r²SCAN DFPT permittivity and Born charges with their ground state (22 atoms, 36 k-points, further k-points of its own for the field's response): 39 s on 16 vCPUs (Intel Xeon).", "phonopy, phonon spectrum and thermal properties from given force constants (22 atoms): 3 s on 4 vCPUs (AMD EPYC).", "phonopy, phonon density of states from given force constants (22 atoms): 2 s on 4 vCPUs (AMD EPYC).", "phonopy, phonon dispersion from given force constants (22 atoms): 2 s on 4 vCPUs (AMD EPYC).", "Together these used 23 vCPU-hours."]}}